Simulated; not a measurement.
{"material": "amorphous SiO₂/largely crystalline HfO₂ with an oxide layer of 50% Li and 50% Ta", "family": "dipole layers between amorphous silica and largely crystalline hafnia", "design": {"dopant": "Li", "codopant": "Ta", "share": 50}, "added_cations_1e14_per_cm2": {"Li": 3.63, "Ta": 3.63}, "method": "Learned potentials made this structure. NEP89 quenched the two films, and PET-MAD relaxed them, and then, with every mass set to 25 u, melted the middle of the stack at 5000 K, held it at 3200 K for 4.5 ps, cooled it to 1400 K in 9 ps and then to 100 K, and relaxed it. r²SCAN at 500 eV (PAW, Γ point, dipole correction) then relaxed it for up to 12 steps, towards 0.12 eV/Å. Atoms tagged 0 stayed where the potentials put them, and those tagged 2 moved as one body. The undoped stacks' and crystalline oxides' values were calculated beforehand in the DFT code, with the same PAW files. A threshold shift is the vacuum step of a blank, which is the same stack with a layer of HfO₂, less this stack's.", "check_against_measurements": "This method missed its check: for six elements, differences between mean shifts were 0.32 V off, where 0.25 was allowed and predicting no change gives 0.44. That supports a large change's direction, and not its size. The other quantities are unchecked. No measured shift was compared for Li.", "limits": "There is no silicon channel, gate metal or fixed charge, and the layer was put at the interface by hand. The potentials have no explicit long-range electrostatics. PET-MAD's energies favour large dipoles more than r²SCAN's do, so it probably exaggerates differences between layers. The slab's free faces can set its gap. The melt's height is fixed by an assumed volume for each oxide, which the added thickness mostly repeats.", "note": "This is one small glass. Its step scatters from glass to glass by 0.6 to 1.2 V, depending on the layer, so only the mean of many is a prediction. A state's shares are as the DFT code divides it among the atoms, and another division would give other shares.", "zero_of_the_shifts": "The blank only adds HfO₂ to HfO₂, which should shift nothing, yet its vacuum step lies 0.26 ± 0.05 V from that of the stack with no layer, for an unknown cause. So the zero of these shifts is unsure by about that much, and those from the blank were mostly more negative than the measured ones.", "threshold_shift_of_all_cells_V": {"mean": -0.584, "standard_error": 0.069, "cells": 128, "mean_from_the_stack_with_no_layer": -0.319}, "r2SCAN": {"vacuum_step_hafnia_less_silica_eV": -0.755, "slab_gap_eV": 4.306, "highest_filled_state_shares": {"O": 0.95, "Si": 0.0, "Hf": 0.04, "Ta": 0.0, "Li": 0.0}, "lowest_empty_state_shares": {"O": 0.37, "Si": 0.0, "Hf": 0.23, "Ta": 0.39, "Li": 0.0}, "threshold_shift_V": -0.614, "largest_force_left_eV_per_angstrom": 0.1, "dopants": {"Li": {"effective_coordination_number": 2.93, "oxygen_bond_angstrom": 1.963, "share_of_its_oxygens_on_Si": 0.5, "share_of_its_oxygens_on_Hf": 0.42}, "Ta": {"effective_coordination_number": 5.01, "oxygen_bond_angstrom": 1.932, "share_of_its_oxygens_on_Si": 0.24, "share_of_its_oxygens_on_Hf": 0.71}}, "Si_O_Si_bridges": 43, "oxygens_on_one_Si": 10, "O_O_bonds": 0}, "structure_from_the_learned_potentials": {"cell_angstrom": [10.5, 10.5, 29.0], "elements": "O O Si O O O O Si Si O O Si O O O Si O O Si Si Si O O Si O O O Si O O Si Si O O O O O Si Si O O O Si Si O O Si O O Si O O O O O O O O O Si O Si Si O O O O Si Si O O Si Hf O O O Hf Hf O O O Hf O Hf O Hf Hf O O Hf Hf O O O O Hf O O O O Hf Hf O Hf Hf O O O O O O O O O Hf Hf Hf Hf O O O O O Hf O O Hf O O O O Hf O O O Hf Hf O O O Hf O O O Ta O Li O Ta Li O O O O Li O Ta O Li Ta O O O O", "tags": "10001011101011000110110111110011001110110101000100010101111001010000100011221212111121222222212221121212211211221112122212211111111212221122122111111111111111111111", "positions_angstrom": [[9.625, 2.266, 11.082], [0.514, 7.755, 8.235], [7.578, 5.099, 6.274], [5.448, 2.96, 7.628], [10.484, 10.264, 11.101], [6.96, 9.418, 6.057], [8.836, 7.152, 12.12], [8.585, 3.06, 12.045], [2.565, 0.598, 9.619], [1.35, 4.02, 5.689], [3.654, 9.288, 16.61], [0.034, 3.964, 6.674], [1.248, 1.552, 9.612], [1.162, 9.735, 13.36], [3.249, 5.728, 5.92], [6.077, 6.374, 8.528], [7.47, 6.648, 5.7], [9.863, 6.053, 9.972], [10.292, 1.126, 10.203], [3.808, 7.034, 6.684], [5.69, 2.757, 11.112], [7.207, 3.286, 11.208], [5.039, 7.69, 5.855], [5.13, 4.068, 13.774], [0.815, 5.936, 12.121], [6.932, 0.74, 15.214], [5.828, 1.146, 10.8], [6.26, 8.133, 10.795], [6.71, 7.757, 7.961], [0.316, 5.029, 7.865], [6.242, 10.372, 9.888], [0.072, 9.444, 14.565], [4.504, 6.445, 8.058], [2.979, 3.756, 7.761], [5.592, 5.539, 13.33], [2.609, 0.168, 11.228], [9.142, 4.558, 12.244], [4.164, 3.02, 8.585], [9.743, 5.963, 11.62], [9.226, 10.28, 14.104], [4.05, 3.232, 5.437], [1.957, 6.118, 9.711], [5.555, 2.891, 6.022], [8.449, 1.121, 14.665], [9.461, 0.794, 8.868], [3.743, 1.508, 8.993], [9.966, 0.881, 7.338], [7.418, 9.353, 10.55], [0.534, 10.145, 7.026], [2.902, 4.169, 6.17], [2.411, 9.718, 8.765], [6.269, 6.635, 10.117], [6.595, 4.036, 5.51], [4.975, 2.972, 12.544], [0.008, 2.388, 7.062], [8.364, 5.318, 15.492], [3.871, 9.104, 13.193], [5.142, 9.15, 10.07], [1.571, 8.232, 11.173], [0.559, 6.25, 8.876], [9.084, 4.483, 6.108], [1.386, 9.688, 11.779], [1.488, 8.949, 7.679], [4.79, 3.567, 9.997], [8.576, 0.774, 6.528], [6.12, 1.372, 5.846], [6.996, 5.216, 7.809], [7.029, 0.372, 6.783], [1.964, 6.663, 11.253], [2.605, 8.134, 6.794], [6.599, 0.377, 8.407], [6.583, 7.89, 6.336], [0.584, 1.354, 16.901], [3.05, 9.275, 19.557], [6.502, 5.576, 23.555], [1.583, 0.328, 21.749], [4.18, 3.812, 19.368], [2.694, 9.075, 22.031], [4.097, 1.147, 15.017], [9.36, 3.826, 21.55], [6.338, 3.503, 14.768], [9.798, 6.586, 16.158], [9.342, 1.658, 15.88], [9.424, 3.929, 19.274], [4.06, 2.078, 23.519], [1.88, 8.853, 17.681], [0.107, 0.324, 23.136], [4.113, 0.328, 21.555], [9.308, 2.077, 23.51], [2.697, 2.077, 22.04], [7.944, 5.575, 22.027], [9.307, 5.58, 23.506], [6.503, 9.071, 23.556], [5.347, 2.044, 19.707], [1.251, 2.076, 23.563], [5.358, 0.322, 23.14], [4.11, 3.825, 21.556], [5.831, 8.713, 15.312], [0.812, 9.948, 15.938], [6.829, 3.823, 21.748], [4.588, 7.017, 19.554], [5.357, 7.323, 23.133], [3.29, 7.014, 17.973], [5.358, 3.824, 23.141], [7.946, 2.075, 22.033], [1.481, 2.65, 15.771], [2.933, 5.542, 19.929], [1.58, 3.826, 21.75], [5.869, 5.839, 16.629], [5.715, 8.051, 18.345], [9.357, 7.324, 21.544], [6.83, 0.324, 21.746], [3.755, 6.87, 14.916], [6.144, 7.876, 12.363], [3.354, 2.809, 16.192], [0.105, 3.825, 23.139], [4.735, 7.507, 16.525], [2.694, 5.577, 22.033], [1.249, 5.578, 23.557], [9.361, 0.329, 21.548], [8.535, 8.988, 19.904], [4.108, 7.323, 21.549], [6.502, 2.072, 23.559], [3.8, 0.631, 19.211], [8.167, 2.158, 19.928], [0.937, 7.556, 19.057], [9.384, 0.386, 19.418], [2.832, 2.196, 19.97], [8.857, 7.523, 17.575], [5.291, 3.183, 17.354], [0.387, 5.266, 19.786], [0.105, 7.325, 23.131], [0.449, 10.153, 18.42], [1.576, 7.326, 21.739], [4.06, 9.073, 23.506], [7.944, 9.074, 22.025], [6.766, 1.925, 18.344], [2.684, 1.139, 17.582], [6.828, 7.325, 21.738], [1.252, 9.072, 23.556], [9.494, 7.194, 19.482], [9.309, 9.076, 23.501], [4.058, 5.578, 23.511], [10.359, 2.185, 18.628], [1.595, 5.727, 18.304], [10.114, 7.92, 14.717], [8.892, 8.966, 11.767], [2.792, 4.207, 17.778], [5.25, 10.445, 15.839], [7.426, 8.878, 18.165], [8.297, 5.589, 19.858], [7.955, 0.32, 18.09], [1.239, 7.024, 16.72], [8.374, 2.173, 13.388], [3.629, 0.443, 13.172], [7.89, 3.596, 17.759], [6.932, 4.43, 16.286], [5.371, 0.452, 17.671], [7.318, 6.382, 12.946], [4.422, 7.394, 13.263], [10.416, 5.003, 17.475], [5.474, 5.299, 19.488], [3.404, 6.516, 11.924], [3.801, 3.966, 14.667]]}, "structure_after_r2SCAN": {"cell_angstrom": [10.5, 10.5, 29.0], "elements": "O O Si O O O O Si Si O O Si O O O Si O O Si Si Si O O Si O O O Si O O Si Si O O O O O Si Si O O O Si Si O O Si O O Si O O O O O O O O O Si O Si Si O O O O Si Si O O Si Hf O O O Hf Hf O O O Hf O Hf O Hf Hf O O Hf Hf O O O O Hf O O O O Hf Hf O Hf Hf O O O O O O O O O Hf Hf Hf Hf O O O O O Hf O O Hf O O O O Hf O O O Hf Hf O O O Hf O O O Ta O Li O Ta Li O O O O Li O Ta O Li Ta O O O O", "tags": "10001011101011000110110111110011001110110101000100010101111001010000100011221212111121222222212221121212211211221112122212211111111212221122122111111111111111111111", "positions_angstrom": [[9.709, 2.372, 11.012], [0.514, 7.755, 8.235], [7.578, 5.099, 6.274], [5.448, 2.96, 7.628], [10.517, 10.336, 11.116], [6.96, 9.418, 6.057], [8.833, 7.241, 12.085], [8.624, 3.12, 11.961], [2.569, 0.606, 9.597], [1.35, 4.02, 5.689], [3.88, 9.541, 16.589], [0.034, 3.964, 6.674], [1.262, 1.565, 9.554], [1.301, 10.0, 13.358], [3.249, 5.728, 5.92], [6.077, 6.374, 8.528], [7.47, 6.648, 5.7], [9.84, 6.078, 9.946], [10.319, 1.167, 10.179], [3.808, 7.034, 6.684], [5.732, 2.766, 11.087], [7.266, 3.25, 11.08], [5.039, 7.69, 5.855], [5.303, 4.168, 13.727], [0.766, 5.961, 12.111], [7.133, 1.026, 15.298], [5.821, 1.153, 10.793], [6.302, 8.157, 10.774], [6.71, 7.757, 7.961], [0.316, 5.029, 7.865], [6.249, 10.386, 9.89], [0.239, 9.647, 14.577], [4.504, 6.445, 8.058], [2.979, 3.756, 7.761], [5.686, 5.628, 13.187], [2.646, 0.201, 11.188], [9.07, 4.644, 12.193], [4.164, 3.02, 8.585], [9.709, 6.029, 11.588], [9.348, 10.423, 14.167], [4.05, 3.232, 5.437], [1.943, 6.157, 9.729], [5.555, 2.891, 6.022], [8.62, 1.319, 14.664], [9.461, 0.794, 8.868], [3.743, 1.508, 8.993], [9.966, 0.881, 7.338], [7.446, 9.39, 10.54], [0.534, 10.145, 7.026], [2.902, 4.169, 6.17], [2.411, 9.718, 8.765], [6.284, 6.648, 10.117], [6.595, 4.036, 5.51], [5.117, 3.037, 12.547], [0.008, 2.388, 7.062], [8.608, 5.538, 15.438], [3.825, 9.082, 13.113], [5.168, 9.145, 10.043], [1.543, 8.268, 11.252], [0.559, 6.25, 8.876], [9.084, 4.483, 6.108], [1.431, 9.763, 11.774], [1.488, 8.949, 7.679], [4.794, 3.566, 9.993], [8.576, 0.774, 6.528], [6.12, 1.372, 5.846], [6.996, 5.216, 7.809], [7.029, 0.372, 6.783], [1.93, 6.691, 11.276], [2.605, 8.134, 6.794], [6.599, 0.377, 8.407], [6.583, 7.89, 6.336], [0.781, 1.62, 16.866], [3.341, 9.55, 19.548], [6.77, 5.898, 23.534], [1.851, 0.65, 21.728], [4.446, 4.143, 19.364], [2.962, 9.397, 22.01], [4.273, 1.341, 15.027], [9.628, 4.149, 21.529], [6.576, 3.73, 14.691], [10.042, 6.787, 16.131], [9.582, 1.925, 15.789], [9.664, 4.229, 19.234], [4.328, 2.4, 23.498], [2.114, 9.133, 17.658], [0.376, 0.647, 23.115], [4.381, 0.651, 21.534], [9.577, 2.4, 23.489], [2.965, 2.4, 22.018], [8.212, 5.898, 22.006], [9.575, 5.903, 23.485], [6.772, 9.393, 23.534], [5.602, 2.38, 19.694], [1.519, 2.398, 23.542], [5.627, 0.645, 23.119], [4.379, 4.147, 21.534], [6.062, 9.02, 15.318], [0.998, 10.181, 15.924], [7.098, 4.146, 21.727], [4.802, 7.372, 19.519], [5.626, 7.645, 23.112], [3.541, 7.294, 17.918], [5.626, 4.146, 23.12], [8.214, 2.397, 22.011], [1.696, 2.92, 15.768], [3.169, 5.859, 19.903], [1.849, 4.148, 21.728], [6.16, 6.114, 16.543], [5.963, 8.337, 18.288], [9.626, 7.647, 21.522], [7.098, 0.647, 21.724], [3.993, 7.003, 14.938], [6.164, 7.97, 12.352], [3.555, 3.053, 16.222], [0.374, 4.148, 23.117], [5.001, 7.758, 16.479], [2.962, 5.9, 22.012], [1.518, 5.901, 23.536], [9.63, 0.652, 21.527], [8.789, 9.295, 19.872], [4.376, 7.646, 21.528], [6.771, 2.394, 23.538], [4.049, 0.94, 19.218], [8.422, 2.468, 19.901], [1.207, 7.85, 19.042], [9.635, 0.689, 19.404], [3.086, 2.518, 19.943], [9.15, 7.77, 17.538], [5.567, 3.46, 17.294], [0.623, 5.582, 19.748], [0.373, 7.648, 23.109], [0.699, 10.447, 18.41], [1.845, 7.648, 21.717], [4.328, 9.396, 23.484], [8.212, 9.397, 22.004], [7.018, 2.214, 18.326], [2.915, 1.394, 17.57], [7.096, 7.647, 21.717], [1.52, 9.395, 23.534], [9.756, 7.494, 19.465], [9.578, 9.399, 23.479], [4.327, 5.901, 23.489], [10.594, 2.478, 18.578], [1.846, 6.016, 18.272], [10.358, 8.1, 14.656], [8.843, 9.064, 11.909], [3.062, 4.496, 17.756], [5.452, 10.71, 15.896], [7.698, 9.18, 18.137], [8.557, 5.897, 19.823], [8.225, 0.626, 18.058], [1.472, 7.298, 16.706], [8.469, 2.241, 13.308], [3.423, 0.377, 13.448], [8.141, 3.879, 17.722], [7.159, 4.656, 16.225], [5.604, 0.726, 17.732], [7.378, 6.468, 12.96], [4.45, 7.402, 13.193], [10.69, 5.242, 17.432], [5.698, 5.651, 19.449], [3.358, 6.476, 11.948], [4.0, 4.13, 14.651]]}, "run_times": ["melt and quench of 2 cells with the learned potential PET-MAD, 64 runs (164 atoms): 1,994 to 6,087 s each on 4 vCPUs (AMD EPYC, Intel Xeon).", "r²SCAN relaxation, 128 runs (164 atoms): 133 to 857 s each on 16 vCPUs (AMD EPYC, Intel Xeon).", "HSE06 single point, 4 runs (164 atoms): 592 to 781 s each on 16 vCPUs (AMD EPYC, Intel Xeon)."]}